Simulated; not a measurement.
{"formula": "MgZnO2", "space_group": "P3m1", "property": "point defect", "of": {"defect": "interstitial Mg"}, "method": {"name": "HSE06 supercell at one k-point, with the atoms held where r²SCAN left them after a search in PBEsol, and corrected for its size", "program": "VASP 6.6.1, with our DFT code for the band gap and the permittivities, and pydefect 0.10.1 for the correction", "known_error": "This sort of defect wasn't checked systematically, but donors' levels deeper than 0.1 eV were 0.3 eV from measured ones on average, and anion vacancies' 0.5 eV."}, "notes": ["Charges from +2 to 0 were calculated, in a supercell of 72 atoms whose images lie 9.8 Å apart. There, at one mean-value k-point, away from Γ, VASP relaxed six defect structures with PBEsol, and then, with r²SCAN, the best at each charge that the defect held. A relaxation stops, often at its first step in the second functional, once it is predicted to gain under 4 meV more in the first or 8 meV in the second, and that gain is counted. One that runs out of steps may have up to 50 meV left. The size correction (after Kumagai and Oba) uses a static permittivity of 7.0 to 7.5 by axis.", "Only its likeliest places were calculated, so a lower one may have been missed. Only the nearest neighbours are listed, so longer bonds may be left out.", "The remaining notes are on the crystal's structure and ground state.", "The gap of an oxide of Zn, Cd, In or tetravalent Sn in r²SCAN is often half the real one."], "caution": "Some of these results are doubtful; see the notes after them.", "values": {"host_band_gap_eV": 3.54, "stable_charges": null, "transition_levels": [{"charges": "+2/+1", "above_valence_band_eV": null, "below_conduction_band_eV": null}, {"charges": "+1/0", "above_valence_band_eV": null, "below_conduction_band_eV": null}]}, "structure": {"cell": {"a": 3.261, "c": 5.128}, "sites": [["Mg", "1a", 0, 0, 0], ["Zn", "1b", "1/3", "2/3", 0.4939], ["O", "1a", 0, 0, 0.6131], ["O", "1b", "1/3", "2/3", 0.1078]], "relaxed_in": "r²SCAN", "starting_structure": "a calculated one from the Materials Project"}, "ground_state": {"method": "r²SCAN", "program": "our DFT code", "energy_above_hull_meV_per_atom": 53, "magnetic_order": "none"}, "notes_on_the_results": {"notes": ["VASP then ran HSE06 on two of the defect's structures and on the perfect cell, with the atoms held. Those are the states that were stable in r²SCAN or might become so, and the hybrid hasn't tested any other charge. The valence-band top is the perfect cell's highest level, moved by r²SCAN's step from its k-point to the true top, and the gap of 3.5 eV is HSE06's by our DFT code.", "As the Fermi level rises through the gap, the defect's charge seems to go from +2 to +1, then 0. (+2/+1) isn't settled: at a charge of +1, no state was found that holds its electron, but with a calculated band mass of 0.29 free-electron masses that would be bound too tightly for a hydrogen-like model. (+1/0) isn't settled: at a charge of +1, no state was found that holds its electron, but with a calculated band mass of 0.29 free-electron masses that would be bound too tightly for a hydrogen-like model. It isn't known whether the defect can turn negative.", "Counting from the valence-band top, the study from r²SCAN's energies, in the same gap, has (+2/+1) not settled; (+1/0) not settled. Not all of that study's levels are settled.", "At a charge of +2, it has 6 O at 2.05 to 2.21 Å and 3 Zn at 2.40 Å.", "In HSE06 some of the charge is in a band at a charge of +1, so that state is left out.", "These further numbers aren't settled. A state at a charge of +1 isn't counted, since some of the charge is in a band. If it is counted, then by HSE06's own states, at +2 and +1, (+2/+1) lies 0.33 eV below the conduction-band bottom. The energy of so spread an electron depends on the cell. At its one k-point, the perfect crystal's lowest empty level lies 0.76 eV above the conduction-band bottom, and the electron gains up to 0.15 eV by exchange with itself.", "HSE06 often makes so wide a gap too narrow, by a few tenths of an eV or, in the widest, by over 2 eV, so levels may lie further from one edge or both than is given, and one just inside the true gap may be missed.", "Another form of this crystal is 3 meV per atom lower, so this one may be unstable to a distortion that this supercell can't hold."]}, "run_times": {"this_property": ["Our DFT code, r²SCAN single point (4 atoms, 240 k-points): 5 s on 4 vCPUs (AMD EPYC).", "Our DFT code, HSE06 single point (4 atoms, 240 k-points): 8 s on 16 vCPUs (AMD EPYC).", "Our DFT code, r²SCAN single point with band energies (4 atoms, 450 k-points, bands at 4 k-points): 6 s on 4 vCPUs (AMD EPYC).", "Our DFT code, r²SCAN DFPT Γ-point phonons, permittivity and Born charges with their ground state (4 atoms, 384 k-points, further k-points of its own for the field's response): 30 s on 4 vCPUs (Intel Xeon Platinum 8488C).", "pydefect, finite-size charge corrections, 7 runs: 2 to 3 s each on 4 vCPUs, summing to 15 s.", "Its runs, timed or not, include those on the perfect crystal, and the semilocal search for the defect's structures."]}}